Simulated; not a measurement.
{"material": "amorphous Si₇₃Y₂₂B₅ oxide", "family": "silicate glasses and oxynitrides", "design": {"base": "Si", "second": "Y", "second_percent": 22, "third": "B", "third_percent": 5, "fourth": null, "fourth_percent": 0, "nitrogen": 0}, "nominal_atomic_percent": {"B": 1.75, "O": 65.1, "Si": 25.48, "Y": 7.68}, "method": "The learned potential PET-MAD-S 1.6 cooled 6 melts of about 102 atoms (starting temperature 4200 to 4500 K) at 120 K/ps, with its pressure corrected to DFT's, to 45% of their starting temperature, and then to 300 K in a few ps. r²SCAN+rVV10 then relaxed each glass's atoms and volume at 0 K. Springs kept the hot anions from pairing. So fast a quench leaves more disorder than a real glass has, and the composition may really crystallise or unmix. VASP then calculated the cells in r²SCAN+rVV10 at one k-point, without spin. A cell counts as relaxed if no force is over 0.15 eV/Å. A learned potential proposes how the ions follow a strain or a field, and directions in which it slides are pinned. That can leave one cell's modulus a fifth too high. The moduli are Voigt's averages, an upper bound. Neighbours are counted within 1.32 times the cation's usual distance to its three nearest anions, and their means are over the cations. The mean bond length averages each kind of bond's median. The formation energy is from the elements' crystals and molecules, whose runs had their own cutoff and k-meshes, with no correction. The electrons' responses are plain r²SCAN's. The spectrum is of independent electrons on a finer mesh, with the empty bands raised by HSE06's shift. Tauc's line is fitted where α is 30,000 to 200,000 per cm, and no gap is given where it ends well below the cells' lowest transitions. The index is at 633 nm, from ε∞ in a finite field, with that spectrum's dispersion.", "check_against_measurements": {"summary": "Against measurements on dense films and bulk glasses of oxides and oxynitrides, this method's mean error, and its root-mean-square error in a change, were: density 1% low and 5% (45 cases); Young's modulus 18% low and 21% (29 cases); index 1% high and 3% (34 cases); dielectric constant κ 3% low and 37% (76 cases); Tauc gap 13% low and 23% (31 cases, and 1 with no value). Over amorphous materials of all sorts, they were 1% high and 2% for 50 bond lengths, and 1% high and 13% for 53 coordination numbers. No formation energy or thermal conductivity was compared.", "properties": {"density": {"bar": "met", "least_change_taken_as_resolved": "12%"}, "Young's modulus": {"bar": "missed, with an error in a change of 21% (23% among films), against a bar of 11% and 64% for predicting no change", "least_change_taken_as_resolved": "26%"}, "refractive index": {"bar": "missed, with an error in a change of 4.1% among films, against a bar of 3.5% and 19% for predicting no change", "least_change_taken_as_resolved": "7%"}, "dielectric constant κ": {"bar": "missed, with an error in a change of 37% (45% among films), against a bar of 15% and 90% for predicting no change", "least_change_taken_as_resolved": "57%"}, "Tauc gap": {"bar": "missed, with an error in a change of 23%, against a bar of 9% and 39% for predicting no change", "least_change_taken_as_resolved": "26%"}, "mean bond length": {"bar": "missed, with an error in a change of 2.7% among films, against a bar of 2% and 22% for predicting no change", "least_change_taken_as_resolved": "4%"}, "mean coordination number": {"bar": "missed, with an error in a change of 13% (15% among films), against a bar of 10% and 69% for predicting no change", "least_change_taken_as_resolved": "17%"}}}, "density_g_per_cm3": {"mean": 2.846, "standard_error": 0.03, "cells": 6}, "youngs_modulus_gpa": {"mean": 68.053, "standard_error": 3.868, "cells": 6}, "refractive_index": {"mean": 1.578, "standard_error": 0.009, "cells": 4}, "static_dielectric_constant": {"mean": 5.919, "standard_error": 0.197, "cells": 4}, "tauc_gap_ev": {"mean": 6.64, "standard_error": 0.026, "cells": 4}, "mean_coordination": {"mean": 4.423, "standard_error": 0.021, "cells": 6}, "mean_bond_length_angstrom": {"mean": 1.823, "standard_error": 0.003, "cells": 6}, "formation_energy_ev_per_atom": {"mean": -3.125, "standard_error": 0.005, "cells": 6}, "reuss_lower_bound_on_youngs_modulus_gpa": 61.504, "neighbours": {"B": {"O": {"number": 2.909, "median_distance_angstrom": 1.364}}, "O": {"B": {"number": 0.081, "median_distance_angstrom": 1.364}, "Si": {"number": 1.567, "median_distance_angstrom": 1.623}, "Y": {"number": 0.725, "median_distance_angstrom": 2.304}}, "Si": {"O": {"number": 4.013, "median_distance_angstrom": 1.623}}, "Y": {"O": {"number": 6.128, "median_distance_angstrom": 2.304}}}, "spectrum": {"note": "Near and below the gap it includes the defect states that so fast a quench leaves.", "photon_energy_ev": [5.6, 6.1, 6.6, 7.1, 7.6, 8.1, 8.6, 9.1, 9.6], "epsilon_2": [0.001, 0.004, 0.032, 0.113, 0.303, 0.653, 1.075, 1.509, 1.714]}, "notes_on_the_results": {"remarks": ["HSE06's highest filled and lowest empty levels at Γ, which may be a defect's, lie 5.33, 5.79, 5.32, 6.14 eV apart in the cells. It puts the six levels on each side of the gap 1.18 eV further apart, on average, than r²SCAN does.", "Tauc's line is fitted to the cells' mean r²SCAN spectrum of independent electrons, raised by that much, where α is 30,000 to 200,000 cm⁻¹. α first reaches 10,000 cm⁻¹ at 6.80 eV and 100,000 cm⁻¹ at 7.95 eV.", "The cells' own indices are 1.569, 1.592, 1.556, 1.593, and those cells' mean density is 2.855 g/cm³."]}, "run_times": ["melt and quench on the learned potential PET-MAD-S 1.6 (with VASP's single points, to correct its pressure), 6 runs (98 to 103 atoms): 6,426 to 7,910 s each on 4 vCPUs (AMD EPYC).", "r²SCAN+rVV10 relaxation in VASP, 6 runs (98 to 103 atoms): 232 to 1,391 s each on 16 vCPUs (AMD EPYC, Intel Xeon).", "r²SCAN response to a field in VASP, 4 runs (98 to 103 atoms): 1,070 to 2,372 s each on 16 vCPUs (AMD EPYC, Intel Xeon).", "r²SCAN response to a field in VASP (again, by damped steps, as the Born charges had missed their sum rule), 3 runs (103 atoms): 2,059 to 5,847 s each on 16 vCPUs (AMD EPYC).", "r²SCAN+rVV10 force constants in VASP, 4 runs (98 to 103 atoms): 565 to 871 s each on 16 vCPUs (AMD EPYC).", "r²SCAN+rVV10 elastic constants in VASP, 6 runs (98 to 103 atoms): 1,012 to 1,666 s each on 16 vCPUs (AMD EPYC).", "HSE06 levels in VASP, 4 runs (98 to 103 atoms): 246 to 375 s each on 16 vCPUs (AMD EPYC, Intel Xeon).", "r²SCAN optical spectrum in VASP, 4 runs (98 to 103 atoms): 413 to 1,272 s each on 16 vCPUs (AMD EPYC, Intel Xeon)."]}